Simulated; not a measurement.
{"film": "amorphous In–Ga–Zn oxide (In:Ga:Zn = 1:3:6)", "defect": "an oxygen vacancy", "method": "Plane-wave PAW DFT in VASP 6.6.1, with the potentials In_d, Ga_d_GW, Zn, O and H, at 450 eV, in a periodic amorphous cell of about 72 metal atoms, made self-consistent at the one k-point (¼, ¼, ¼). Each run begins with a rough one in PBEsol, which in a charged cell gives a BRMIX warning, as it starts from neutral atoms. Every run is a single point at a structure that r²SCAN relaxed in our DFT code, in a cell that a learned potential had quenched. A defect's structure is a minimum from a search about one site. It needn't be the lowest there, nor its charge the stable one. The cell has one defect for about 100 O, and a uniform background cancels any charge. Its O are matched to the perfect film's by the least movement, which also names any vacant site, and a distance from the defect is from the nearest of that site and its H. The O K edge is the absorption of X-rays by one O's 1s electron, in the dipole approximation, as the mean of three polarisations. The cell is made self-consistent, without spin, with a whole 1s electron or half of one taken from that O and from the cell, in the meta-GGA r²SCAN or LAK. With that density held, the empty levels are found at four special k-points. A line's energy is its level, plus the cost in total energy of the whole hole in the same functional, plus one constant for each method, which puts crystalline ZnO's highest peak at 537.6 eV, the median of seven published spectra, which span 1.1 eV. Lines are Gaussians, 1 eV wide at half height, and there are no vibrations or excitations of a second electron. Everything is for 528 to 548 eV. The edge is where the cross-section first reaches 0.25 Mb, the mean energy is weighted by it, and a peak is a maximum that stands out by 3% of the highest. An initial-state shift is the depth of r²SCAN's 1s level with no hole, less the mean in the perfect cell. For that, the levels of the half of the atoms that lie furthest from the defect are aligned with the perfect cell's. The O is the hydroxyl's, or at a vacancy the one within 4 Å whose level the vacancy changes most, up or down. It's compared with the O at the same site of the perfect film. A film's spectrum would be the mean over all its O. The initial-state shifts aren't corrected for the charged defect's periodic images or background. In, Ga and Zn count as bonded to O within 2.65, 2.35 and 2.5 Å, and to H within 2.45, 2.2 and 2.25, and H to O within 1.3.", "film's_making": "The film is modelled by 8 cubic, periodic and stoichiometric cells of 154 atoms, with no surface and no hydrogen of their own. A learned potential cooled each from a melt, at 10 K/ps from 1,900 to 700 K, at no pressure. r²SCAN relaxed the cells to zero pressure, though a cube keeps a shear stress of about 1 GPa, and aged them: it put a vacancy (neutral, and +2) or a proton at each O, or a hydride beside each metal atom, relaxed, undid that and relaxed again, and kept any form that was over 0.04 eV lower with no O–O or metal–metal bond. A wider search can still find lower ones. A sputtered or ALD film isn't made so, and its structure may differ.", "known_errors": "At three sites in r²SCAN with a whole hole, a 3×3×3 mesh in place of the four k-points changed the cross-section by 1% on average, and moved the edge and peaks by at most 0.1 eV, though a faint peak can come or go. No larger cell was tried, and no second code has repeated a spectrum.", "lab_check": "Six measured peaks of crystalline β-Ga₂O₃, In₂O₃ and Mg(OH)₂ were compared with our nearest ones. On the scale that we had fixed beforehand, from the highest peaks of ZnO and MgO, r²SCAN's with a whole hole were 1.0 eV off on average, or 30% of the peaks' spacing, which misses our bar of 15%. That matched different peaks of MgO, so after seeing the spectra we set the scale here on ZnO alone. On it the miss is 0.5 eV (15%) with a whole hole in either functional, which is no fresh test. Half a hole does as well on the oxides, but gives no separate first peak in the hydroxide. The heights weren't checked, and we found no measured spectrum of a film like these or of a defect.", "series": "O K edges: oxygen vacancies in amorphous In–Ga–Zn oxide (In:Ga:Zn = 1:3:6)", "cell": {"name": "cell 3, site 112", "atoms_with_no_defect": "In7 Ga21 Zn42 O84", "side_Å": 12.53, "film's_density_g/cm³": 5.44}, "charge": "+2", "metals_about_the_vacant_site_in_the_perfect_film": "GaZn3", "atoms_within_4_Å_of_the_defect_or_described_below,_by_their_numbers_in_this_cell,_xyz_in_Å": "the vacant site: 0.00 0.00 0.00; O 104: -0.61 0.51 -1.18; Ga 17: -1.34 -1.18 -1.06; Zn 42: 0.15 -1.74 1.60; O 149: -1.58 -1.57 0.86; Zn 54: 1.16 0.83 -1.93; Zn 68: -0.53 1.91 1.71; Zn 62: -2.02 1.86 -1.00; O 118: 1.52 -2.52 0.60; O 109: 2.66 -0.33 -1.64; O 87: 0.97 -0.84 3.00; O 120: 1.26 2.10 2.16; O 83: -0.59 -2.69 -1.79; Zn 29: -2.80 -0.20 1.73; O 86: -1.30 3.00 0.39; Zn 66: 2.23 0.58 2.53; O 141: -1.61 0.87 2.89; O 95: -3.06 -0.85 -1.47; O 85: 1.13 2.82 -1.82; Zn 34: 0.89 -3.74 -0.66; O 121: 3.74 -0.40 1.09; Ga 25: 3.90 0.55 -0.63", "about_this_form": ["The film doesn't go back once this defect is undone, so its changes include a lasting rearrangement."], "O": "atom 149", "is": "the most changed O within 4 Å", "neighbours_(and_how_many_O_each_metal_has)": "Zn at 1.88 Å (3 O), Ga at 1.97 Å (4 O), Zn at 2.04 Å (4 O), Zn at 2.07 Å (4 O)", "from_the_defect_Å": 2.38, "in_the_perfect_film": "Zn at 1.93 Å (4 O), Zn at 1.96 Å (4 O), Zn at 2.03 Å (5 O), In at 2.21 Å (5 O)", "moved_from_there_Å": 0.86, "initial-state_shift_in_r²SCAN_eV": 0.81, "of_which_the_change_from_the_perfect_film_eV": 1.07, "absorption_in_the_perfect_film": {"cross-section_in_Mb_at_every_0.5_eV_from_528_eV": {"r²SCAN, whole hole": "0.00 0.00 0.00 0.00 0.00 0.01 0.03 0.08 0.21 0.42 0.67 0.86 0.96 0.91 0.84 0.85 0.86 0.84 0.80 0.74 0.66 0.70 0.74 0.63 0.50 0.46 0.49 0.53 0.55 0.59 0.59 0.55 0.48 0.43 0.41 0.37 0.31 0.29 0.28 0.27 0.25", "r²SCAN, half a hole": "0.00 0.00 0.00 0.00 0.01 0.03 0.07 0.15 0.28 0.43 0.60 0.77 0.87 0.89 0.92 0.95 0.94 0.96 0.92 0.84 0.85 0.93 0.91 0.72 0.59 0.61 0.65 0.67 0.72 0.76 0.74 0.67 0.61 0.56 0.50 0.42 0.39 0.36 0.33 0.30 0.28", "LAK, whole hole": "0.00 0.00 0.00 0.00 0.00 0.01 0.04 0.10 0.23 0.43 0.66 0.88 0.96 0.88 0.83 0.84 0.84 0.80 0.75 0.69 0.63 0.67 0.69 0.59 0.48 0.44 0.49 0.53 0.54 0.57 0.57 0.53 0.47 0.43 0.40 0.35 0.30 0.29 0.28 0.26 0.24"}, "peaks_in_eV_(and_Mb)": {"r²SCAN, whole hole": "534.0 (0.96), 538.9 (0.74), 542.7 (0.60)", "r²SCAN, half a hole": "536.5 (0.96), 538.7 (0.95), 542.6 (0.76)", "LAK, whole hole": "533.9 (0.96), 538.8 (0.69), 542.8 (0.58)"}, "edge_eV": {"r²SCAN, whole hole": 532.11, "r²SCAN, half a hole": 531.9, "LAK, whole hole": 532.05}, "mean_energy_eV": {"r²SCAN, whole hole": 538.71, "r²SCAN, half a hole": 539.0, "LAK, whole hole": 538.68}}, "absorption_with_the_defect": {"cross-section_in_Mb_at_every_0.5_eV_from_528_eV": {"r²SCAN, whole hole": "0.00 0.00 0.00 0.00 0.00 0.00 0.01 0.04 0.11 0.24 0.46 0.82 1.08 1.11 1.02 0.90 0.91 1.07 1.10 1.01 0.89 0.74 0.64 0.62 0.57 0.47 0.39 0.38 0.40 0.36 0.35 0.36 0.34 0.33 0.33 0.32 0.29 0.28 0.29 0.29 0.29", "r²SCAN, half a hole": "0.00 0.00 0.00 0.00 0.00 0.00 0.02 0.06 0.15 0.27 0.47 0.72 0.92 0.98 0.92 0.91 1.03 1.18 1.25 1.30 1.19 1.00 0.93 0.91 0.78 0.61 0.56 0.56 0.50 0.46 0.46 0.45 0.43 0.41 0.39 0.35 0.32 0.33 0.33 0.32 0.33", "LAK, whole hole": "0.00 0.00 0.00 0.00 0.00 0.00 0.01 0.06 0.14 0.28 0.53 0.86 1.03 1.02 0.95 0.86 0.91 1.08 1.10 0.97 0.81 0.68 0.61 0.60 0.55 0.46 0.39 0.38 0.39 0.36 0.34 0.34 0.33 0.31 0.31 0.31 0.28 0.27 0.28 0.28 0.29"}, "peaks_in_eV_(and_Mb)": {"r²SCAN, whole hole": "534.3 (1.12), 536.8 (1.11)", "r²SCAN, half a hole": "534.4 (0.98), 537.5 (1.30)", "LAK, whole hole": "534.2 (1.04), 536.8 (1.12)"}, "edge_eV": {"r²SCAN, whole hole": 532.54, "r²SCAN, half a hole": 532.44, "LAK, whole hole": 532.43}, "mean_energy_eV": {"r²SCAN, whole hole": 538.4, "r²SCAN, half a hole": 538.73, "LAK, whole hole": 538.34}}, "change_from_the_perfect_film_eV": {"edge": {"r²SCAN, whole hole": 0.44, "r²SCAN, half a hole": 0.54, "LAK, whole hole": 0.37}, "mean energy": {"r²SCAN, whole hole": -0.32, "r²SCAN, half a hole": -0.27, "LAK, whole hole": -0.33}}, "run_times": ["r²SCAN ground state, with core levels and field gradients, in VASP, 2 runs (153 to 154 atoms): 355 to 395 s each on 16 vCPUs (AMD EPYC, Intel Xeon).", "r²SCAN single point with a core hole, and its absorption at that density, in VASP, 2 runs (153 to 154 atoms): 1,983 to 2,373 s each on 16 vCPUs (AMD EPYC).", "r²SCAN single point with half a core hole, and its absorption at that density, in VASP, 2 runs (153 to 154 atoms): 1,681 to 2,481 s each on 16 vCPUs (AMD EPYC).", "LAK single point with a core hole, and its absorption at that density, in VASP, 2 runs (153 to 154 atoms): 2,637 to 2,895 s each on 16 vCPUs (AMD EPYC).", "LAK ground state, with core levels and field gradients, in VASP, 2 runs (153 to 154 atoms): 501 to 636 s each on 16 vCPUs (Intel Xeon)."]}